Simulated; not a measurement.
{"formula": "CaRuAl4Si2", "space_group": "P4/mmm", "property": "electric field gradients and quadrupole couplings", "method": {"name": "r²SCAN", "program": "dft", "known_error": "In our tests on 74 crystals, 83 quadrupole couplings of various elements lay typically 10% from the measured ones, and within 25% four times in five, though small ones can be far off."}, "notes": ["The gradients are for atoms at rest. Vzz is the tensor's principal value of largest size. A coupling is the size of eQVzz/h, for the isotope's tabulated quadrupole moment Q (Stone, IAEA, INDC(NDS)-0833, 2021)."], "caution": "Some of these results are doubtful; see the notes after them.", "values": {"sites": {"Ca": {"Vzz_1e21_V_per_m2": 1.45, "asymmetry": 0.0, "isotope": "43Ca", "quadrupole_coupling_size_MHz": 1.43, "highest_NQR_line_MHz": 0.306}, "Ru": {"Vzz_1e21_V_per_m2": -6.08, "asymmetry": 0.0, "isotope": "101Ru", "quadrupole_coupling_size_MHz": 67.7, "highest_NQR_line_MHz": 20.3}, "Al": {"Vzz_1e21_V_per_m2": 2.02, "asymmetry": 1.0, "isotope": "27Al", "quadrupole_coupling_size_MHz": 7.17, "highest_NQR_line_MHz": 1.9}, "Si": {"Vzz_1e21_V_per_m2": 1.46, "asymmetry": 0.0}}}, "structure": {"cell": {"a": 4.101, "c": 8.465}, "sites": [["Ca", "1a", 0, 0, 0], ["Ru", "1b", 0, 0, 0.5], ["Al", "4i", 0, 0.5, 0.3315], ["Si", "2h", 0.5, 0.5, 0.1395]], "relaxed_in": "r²SCAN", "starting_structure": "a calculated one, made by putting other elements into a structure from the Materials Project or the Crystallography Open Database and relaxing it with the learned potential PET-OMat"}, "ground_state": {"method": "r²SCAN", "program": "dft", "energy_above_hull_meV_per_atom": 59, "magnetic_order": "none"}, "notes_on_the_results": {"notes": ["By Löwdin's projections, Al's p orbital along the axis of Vzz holds 0.58 electrons, and the two across it 0.70 each on average. These counts move charge from anions to cations, so they compare only between sites with like neighbours, and to about 0.03 electron. In our tests an imbalance of under 0.2 electron followed the gradient poorly.", "At Ca, Ru and Si, a coarser mesh of k-points may change the gradient by up to a quarter, or by 0.04 × 10²¹ V/m² where it is small.", "Where the asymmetry is near 1, Vzz's sign and axis say little."]}, "run_times": {"this_property": ["r²SCAN single point with electric field gradients (8 atoms, 2,744 k-points): 8 s on 16 vCPUs (AMD EPYC).", "r²SCAN single point with electric field gradients (8 atoms, 1,280 k-points): 20 s on 4 vCPUs (Intel Xeon).", "r²SCAN single point (8 atoms, 576 k-points): 13 s on 4 vCPUs (AMD EPYC).", "Together these used 4.3 vCPU-minutes."]}}